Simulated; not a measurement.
{"pair": "He–Cd", "atomic_numbers": [2, 48], "series": ["Short-range repulsion between He and another atom", "Short-range repulsion between Cd and another atom"], "about": "The energy of two neutral atoms as they're pushed together, over that of the separate atoms in the same method. It sets how an ion scatters and slows in plasma etching, sputtering and implantation. Each value is that of the lowest electronic state found with the nuclei at rest. A real collision can be too fast to stay in that state, and can eject electrons, and in a solid the neighbours change the last few eV.", "method": "All-electron calculations in PySCF, spin-unrestricted, with scalar relativity (spin-free X2C), Gaussian nuclei, density fitting and no spin–orbit coupling. The basis is Dyall's uncontracted all-electron triple-zeta one, to which we added even-tempered diffuse functions, and d and f functions in its gaps. It has no counterpoise correction. Of the functionals, r²SCAN is the main one, and only ωB97M-V has a term for dispersion.", "search": "At each distance r²SCAN searched the spins and the numbers of filled σ, π, δ and φ orbitals, in the like double-zeta basis, with real orbitals and the symmetry C2v. It moved one electron at a time, tried the neighbouring distances' configurations and orbitals, and tried opposite spins on the two atoms. The other methods ranked up to twelve of its configurations within 2 eV of its lowest, in that basis. Its own lowest few and each of theirs were then run in the triple-zeta basis, where each method gives its lowest. They all start from r²SCAN's orbitals, so they can miss a state that it puts higher or lacks, as where Hartree–Fock would part the two spins further, or slide into another of the same symmetry. No solution's stability was tested, so one may be a saddle point, and too high. For each free atom, up to eight within 2 eV were run in every method. A d-block atom was also run from every high-spin filling of its s and d orbitals, and of their hybrids. Under about 100 eV, Hartree–Fock then made a like search of its own for the pair, and gives the lower of its two results. MP2 and CCSD(T) weren't run on that search's states.", "correlated_methods": "CCSD(T) is unrestricted MP2 in the triple-zeta basis, plus the difference between CCSD(T) and MP2 in the double-zeta one, without its highest empty orbitals. For the pair it's the lowest over the configurations that are lowest in r²SCAN, ωB97M-V or MP2. A run with an amplitude over 0.6 has broken down, and isn't counted, for the pair or for an atom. CCSD(T) also needs the same Hartree–Fock determinant in both bases. So under 100 eV it isn't given where a jump in the difference between their MP2 correlation energies suggests otherwise, as at about 0.2% of points. MP2 and CCSD(T) correlate the outer 32 of the 50 electrons, and are given only at distances where a gap still lies between those and the rest. In MP2 tests of four heavy pairs that freeze shallow shells, that raised the repulsion by up to 4% at 20 to 110 eV, and by up to 16% at a few eV.", "formulas": "ZBL, Kr–C and Molière aren't calculations of this pair. They're the general screened Coulomb formulas that simulators of sputtering and implantation use, with the last two on Firsov's screening length, as in SDTrimSP's manual (Mutzke et al., report IPP 2019-02).", "numerical_checks": "A sample of 89 pairs was searched again, about twice as widely. Atoms with open d shells are the hardest to search, and there is one such atom in 39 of those pairs, and two in 14. Of the sample's 1845 distances, the second search was over 0.05 eV lower at 5 (at worst by 0.08 eV, for Mg–La at 2.2 Å, or 4% of its energy of 2.11 eV), and the first at 4 (at worst by 0.12 eV, for Br–Zr at 2 Å, or 7.1% of its energy of -1.67 eV). At 24 test geometries of 12 pairs, a much finer grid, exact integrals on the same density, and dropping fewer nearly dependent functions each moved r²SCAN's repulsion by at most 0.004 eV, and at most 0.7%.", "lab_check": "This sort of pair hasn't been checked against measurements, which we have only for pairs of noble gases. Pairs of noble gases missed our check against 26 curves of 14 pairs, which were fitted to the scattering of fast beams between 1954 and 1974, and mostly come from one review (Leonas, Sov. Phys. Usp. 15, 266 (1973)). At the middles of those curves, from 0.4 to 78 eV, r²SCAN's closest approach is off by a mean 5.4% (the mark was 5%, the signed mean is +3.7% and the worst 13%), CCSD(T)'s by 5.4% and the ZBL formula's by 9.7%. In its changes between pairs, of a mean 0.61 Å, r²SCAN is off by 21% (the mark was a third), with the right sign in 219 of the 222 over 0.1 Å.", "free_atoms_in_r²SCAN": {"He": {"spin": 0, "highest_filled_level_eV": -16.54}, "Cd": {"spin": 0, "highest_filled_level_eV": -5.84}}, "energies_eV": [{"distance_Å": 0.07, "r²SCAN": 11192.6, "LDA": 11191.5, "PBE0": 11191.8, "ωB97M-V": 11192.5, "Hartree–Fock": 11192.4, "MP2": 11192.7, "CCSD(T)": 11192.7, "ZBL": 11649.3, "Kr–C": 11541.8, "Molière": 10992.6}, {"distance_Å": 0.1, "r²SCAN": 6494.7, "LDA": 6493.4, "PBE0": 6494.0, "ωB97M-V": 6494.6, "Hartree–Fock": 6494.4, "MP2": 6494.6, "CCSD(T)": 6494.7, "ZBL": 6797.8, "Kr–C": 6672.9, "Molière": 6376.2}, {"distance_Å": 0.125, "r²SCAN": 4480.4, "LDA": 4479.4, "PBE0": 4479.8, "ωB97M-V": 4480.3, "Hartree–Fock": 4480.0, "MP2": 4480.1, "CCSD(T)": 4480.1, "ZBL": 4727.1, "Kr–C": 4613.2, "Molière": 4416.1}, {"distance_Å": 0.15, "r²SCAN": 3254.9, "LDA": 3254.0, "PBE0": 3254.4, "ωB97M-V": 3254.8, "Hartree–Fock": 3254.6, "MP2": 3254.5, "CCSD(T)": 3254.6, "ZBL": 3450.2, "Kr–C": 3355.1, "Molière": 3216.8}, {"distance_Å": 0.2, "r²SCAN": 1927.2, "LDA": 1925.8, "PBE0": 1926.8, "ωB97M-V": 1927.3, "Hartree–Fock": 1927.5, "MP2": 1926.9, "CCSD(T)": 1927.0, "ZBL": 2018.2, "Kr–C": 1960.4, "Molière": 1890.7}, {"distance_Å": 0.25, "r²SCAN": 1253.5, "LDA": 1251.7, "PBE0": 1253.1, "ωB97M-V": 1253.6, "Hartree–Fock": 1254.3, "MP2": 1253.4, "CCSD(T)": 1253.6, "ZBL": 1280.2, "Kr–C": 1248.7, "Molière": 1220.1}, {"distance_Å": 0.3, "r²SCAN": 848.1, "LDA": 846.3, "PBE0": 847.8, "ωB97M-V": 848.0, "Hartree–Fock": 848.7, "MP2": 847.9, "CCSD(T)": 847.9, "ZBL": 857.1, "Kr–C": 841.0, "Molière": 839.3}, {"distance_Å": 0.35, "r²SCAN": 585.6, "LDA": 584.1, "PBE0": 585.2, "ωB97M-V": 585.3, "Hartree–Fock": 585.9, "MP2": 585.3, "CCSD(T)": 585.2, "ZBL": 597.0, "Kr–C": 589.1, "Molière": 604.2}, {"distance_Å": 0.4, "r²SCAN": 412.6, "LDA": 411.4, "PBE0": 412.3, "ωB97M-V": 412.3, "Hartree–Fock": 412.7, "MP2": 412.3, "CCSD(T)": 412.2, "ZBL": 428.8, "Kr–C": 424.9, "Molière": 449.9}, {"distance_Å": 0.45, "r²SCAN": 297.4, "LDA": 296.3, "PBE0": 297.1, "ωB97M-V": 297.1, "Hartree–Fock": 297.3, "MP2": 297.0, "CCSD(T)": 296.9, "ZBL": 315.8, "Kr–C": 313.7, "Molière": 343.4}, {"distance_Å": 0.5, "r²SCAN": 219.3, "LDA": 218.2, "PBE0": 219.1, "ωB97M-V": 219.1, "Hartree–Fock": 219.2, "MP2": 219.0, "CCSD(T)": 218.9, "ZBL": 237.4, "Kr–C": 236.0, "Molière": 267.1}, {"distance_Å": 0.6, "r²SCAN": 127.2, "LDA": 126.0, "PBE0": 127.0, "ωB97M-V": 127.1, "Hartree–Fock": 127.3, "MP2": 127.0, "CCSD(T)": 126.9, "ZBL": 140.9, "Kr–C": 139.9, "Molière": 168.3}, {"distance_Å": 0.7, "r²SCAN": 78.83, "LDA": 77.56, "PBE0": 78.72, "ωB97M-V": 78.86, "Hartree–Fock": 79.43, "MP2": 78.7, "CCSD(T)": 78.76, "ZBL": 88.04, "Kr–C": 86.99, "Molière": 110.0}, {"distance_Å": 0.8, "r²SCAN": 50.74, "LDA": 49.46, "PBE0": 50.69, "ωB97M-V": 50.82, "Hartree–Fock": 51.7, "MP2": 50.63, "CCSD(T)": 50.78, "ZBL": 57.14, "Kr–C": 56.17, "Molière": 73.74}, {"distance_Å": 0.9, "r²SCAN": 33.2, "LDA": 32.04, "PBE0": 33.18, "ωB97M-V": 33.28, "Hartree–Fock": 34.3, "MP2": 33.1, "CCSD(T)": 33.27, "ZBL": 38.19, "Kr–C": 37.36, "Molière": 50.29}, {"distance_Å": 1.0, "r²SCAN": 21.92, "LDA": 20.94, "PBE0": 21.92, "ωB97M-V": 22.0, "Hartree–Fock": 22.82, "MP2": 21.87, "CCSD(T)": 21.99, "ZBL": 26.12, "Kr–C": 25.44, "Molière": 34.76}, {"distance_Å": 1.1, "r²SCAN": 14.64, "LDA": 13.84, "PBE0": 14.66, "ωB97M-V": 14.71, "Hartree–Fock": 15.33, "MP2": 14.64, "CCSD(T)": 14.71, "ZBL": 18.22, "Kr–C": 17.65, "Molière": 24.27}, {"distance_Å": 1.2, "r²SCAN": 9.926, "LDA": 9.275, "PBE0": 9.962, "ωB97M-V": 9.995, "Hartree–Fock": 10.46, "MP2": 9.976, "CCSD(T)": 10.01, "ZBL": 12.92, "Kr–C": 12.43, "Molière": 17.1}, {"distance_Å": 1.3, "r²SCAN": 6.864, "LDA": 6.329, "PBE0": 6.909, "ωB97M-V": 6.929, "Hartree–Fock": 7.292, "MP2": 6.947, "CCSD(T)": 6.956, "ZBL": 9.293, "Kr–C": 8.856, "Molière": 12.13}, {"distance_Å": 1.4, "r²SCAN": 4.846, "LDA": 4.4, "PBE0": 4.897, "ωB97M-V": 4.907, "Hartree–Fock": 5.203, "MP2": 4.948, "CCSD(T)": 4.941, "ZBL": 6.771, "Kr–C": 6.374, "Molière": 8.652}, {"distance_Å": 1.5, "r²SCAN": 3.49, "LDA": 3.115, "PBE0": 3.544, "ωB97M-V": 3.547, "Hartree–Fock": 3.801, "MP2": 3.601, "CCSD(T)": 3.586, "ZBL": 4.992, "Kr–C": 4.624, "Molière": 6.205}, {"distance_Å": 1.6, "r²SCAN": 2.558, "LDA": 2.238, "PBE0": 2.611, "ωB97M-V": 2.611, "Hartree–Fock": 2.838, "MP2": 2.669, "CCSD(T)": 2.652, "ZBL": 3.72, "Kr–C": 3.376, "Molière": 4.47}, {"distance_Å": 1.8, "r²SCAN": 1.434, "LDA": 1.191, "PBE0": 1.476, "ωB97M-V": 1.471, "Hartree–Fock": 1.666, "MP2": 1.521, "CCSD(T)": 1.511, "ZBL": 2.129, "Kr–C": 1.828, "Molière": 2.346}, {"distance_Å": 2.0, "r²SCAN": 0.833, "LDA": 0.643, "PBE0": 0.86, "ωB97M-V": 0.854, "Hartree–Fock": 1.023, "MP2": 0.887, "CCSD(T)": 0.885, "ZBL": 1.262, "Kr–C": 1.006, "Molière": 1.247}, {"distance_Å": 2.2, "r²SCAN": 0.492, "LDA": 0.341, "PBE0": 0.505, "ωB97M-V": 0.499, "Hartree–Fock": 0.641, "MP2": 0.516, "CCSD(T)": 0.521, "ZBL": 0.772, "Kr–C": 0.56, "Molière": 0.669}, {"distance_Å": 2.4, "r²SCAN": 0.293, "LDA": 0.173, "PBE0": 0.294, "ωB97M-V": 0.289, "Hartree–Fock": 0.405, "MP2": 0.295, "CCSD(T)": 0.304, "ZBL": 0.484, "Kr–C": 0.315, "Molière": 0.362}, {"distance_Å": 2.6, "r²SCAN": 0.175, "LDA": 0.08, "PBE0": 0.169, "ωB97M-V": 0.165, "Hartree–Fock": 0.255, "MP2": 0.165, "CCSD(T)": 0.174, "ZBL": 0.311, "Kr–C": 0.178, "Molière": 0.198}, {"distance_Å": 2.8, "r²SCAN": 0.105, "LDA": 0.031, "PBE0": 0.094, "ωB97M-V": 0.091, "Hartree–Fock": 0.16, "MP2": 0.088, "CCSD(T)": 0.096, "ZBL": 0.203, "Kr–C": 0.102, "Molière": 0.108}, {"distance_Å": 3.0, "r²SCAN": 0.063, "LDA": 0.006, "PBE0": 0.051, "ωB97M-V": 0.049, "Hartree–Fock": 0.099, "MP2": 0.045, "CCSD(T)": 0.052, "ZBL": 0.135, "Kr–C": 0.058, "Molière": 0.06}, {"distance_Å": 3.25, "r²SCAN": 0.033, "LDA": -0.007, "PBE0": 0.021, "ωB97M-V": 0.02, "Hartree–Fock": 0.054, "MP2": 0.017, "CCSD(T)": 0.021, "ZBL": 0.082, "Kr–C": 0.029, "Molière": 0.029}], "closest_approach": {"about": "The turning point of a head-on collision with that energy in the centre-of-mass frame, by interpolating each method's energies.", "values": [{"energy_eV": 1, "distance_Å": {"r²SCAN": 1.932, "LDA": 1.857, "PBE0": 1.944, "ωB97M-V": 1.941, "Hartree–Fock": 2.01, "MP2": 1.955, "CCSD(T)": 1.954, "ZBL": 2.093, "Kr–C": 2.002, "Molière": 2.071}, "formulas'_errors_in_%_of_r²SCAN's_distance": {"ZBL": 8.4, "Kr–C": 3.6, "Molière": 7.2}, "of_the_methods_but_Hartree–Fock": {"spread_in_%_of_r²SCAN's_distance": 5.1, "against_ZBL": "all stop the atoms closer together"}}, {"energy_eV": 3, "distance_Å": {"r²SCAN": 1.548, "LDA": 1.511, "PBE0": 1.554, "ωB97M-V": 1.554, "Hartree–Fock": 1.58, "MP2": 1.56, "CCSD(T)": 1.559, "ZBL": 1.676, "Kr–C": 1.638, "Molière": 1.723}, "formulas'_errors_in_%_of_r²SCAN's_distance": {"ZBL": 8.2, "Kr–C": 5.8, "Molière": 11.3}, "of_the_methods_but_Hartree–Fock": {"spread_in_%_of_r²SCAN's_distance": 3.2, "against_ZBL": "all stop the atoms closer together"}}, {"energy_eV": 10, "distance_Å": {"r²SCAN": 1.198, "LDA": 1.181, "PBE0": 1.199, "ωB97M-V": 1.2, "Hartree–Fock": 1.212, "MP2": 1.199, "CCSD(T)": 1.2, "ZBL": 1.277, "Kr–C": 1.264, "Molière": 1.357}, "formulas'_errors_in_%_of_r²SCAN's_distance": {"ZBL": 6.6, "Kr–C": 5.5, "Molière": 13.3}, "of_the_methods_but_Hartree–Fock": {"spread_in_%_of_r²SCAN's_distance": 1.6, "against_ZBL": "all stop the atoms closer together"}}, {"energy_eV": 30, "distance_Å": {"r²SCAN": 0.924, "LDA": 0.915, "PBE0": 0.924, "ωB97M-V": 0.925, "Hartree–Fock": 0.933, "MP2": 0.923, "CCSD(T)": 0.925, "ZBL": 0.963, "Kr–C": 0.956, "Molière": 1.041}, "formulas'_errors_in_%_of_r²SCAN's_distance": {"ZBL": 4.2, "Kr–C": 3.5, "Molière": 12.6}, "of_the_methods_but_Hartree–Fock": {"spread_in_%_of_r²SCAN's_distance": 1.0, "against_ZBL": "all stop the atoms closer together"}}, {"energy_eV": 100, "distance_Å": {"r²SCAN": 0.649, "LDA": 0.646, "PBE0": 0.649, "ωB97M-V": 0.649, "Hartree–Fock": 0.65, "MP2": 0.649, "CCSD(T)": 0.649, "ZBL": 0.672, "Kr–C": 0.67, "Molière": 0.723}, "formulas'_errors_in_%_of_r²SCAN's_distance": {"ZBL": 3.6, "Kr–C": 3.2, "Molière": 11.5}, "of_the_methods_but_Hartree–Fock": {"spread_in_%_of_r²SCAN's_distance": 0.4, "against_ZBL": "all stop the atoms closer together"}}, {"energy_eV": 300, "distance_Å": {"r²SCAN": 0.4486, "LDA": 0.448, "PBE0": 0.4485, "ωB97M-V": 0.4485, "Hartree–Fock": 0.4486, "MP2": 0.4484, "CCSD(T)": 0.4484, "ZBL": 0.4587, "Kr–C": 0.4576, "Molière": 0.4765}, "formulas'_errors_in_%_of_r²SCAN's_distance": {"ZBL": 2.3, "Kr–C": 2.0, "Molière": 6.2}, "of_the_methods_but_Hartree–Fock": {"spread_in_%_of_r²SCAN's_distance": 0.1, "against_ZBL": "all stop the atoms closer together"}}, {"energy_eV": 1000, "distance_Å": {"r²SCAN": 0.2785, "LDA": 0.2782, "PBE0": 0.2784, "ωB97M-V": 0.2785, "Hartree–Fock": 0.2786, "MP2": 0.2785, "CCSD(T)": 0.2785, "ZBL": 0.2801, "Kr–C": 0.2774, "Molière": 0.2757}, "formulas'_errors_in_%_of_r²SCAN's_distance": {"ZBL": 0.6, "Kr–C": -0.4, "Molière": -1.0}, "of_the_methods_but_Hartree–Fock": {"spread_in_%_of_r²SCAN's_distance": 0.1, "against_ZBL": "all stop the atoms closer together"}}, {"energy_eV": 3000, "distance_Å": {"r²SCAN": 0.157, "LDA": 0.157, "PBE0": 0.157, "ωB97M-V": 0.157, "Hartree–Fock": 0.157, "MP2": 0.157, "CCSD(T)": 0.157, "ZBL": 0.1621, "Kr–C": 0.1596, "Molière": 0.156}, "formulas'_errors_in_%_of_r²SCAN's_distance": {"ZBL": 3.3, "Kr–C": 1.6, "Molière": -0.7}, "of_the_methods_but_Hartree–Fock": {"spread_in_%_of_r²SCAN's_distance": 0.0, "against_ZBL": "all stop the atoms closer together"}}]}, "momentum_transfer_cross_section": {"about": "The classical scattering integral of 1 − cos θ over the impact area, at that energy in the centre-of-mass frame, by our own quadrature. A calculated curve counts only where it's positive, so the pair's attraction is left out. The nuclear stopping is the energy that the moving atom loses to one at rest, integrated over the impact area, and so is that area times half its loss in a head-on collision. It's for the elements' mean masses, and leaves out electronic stopping.", "values": [{"energy_eV": 100, "area_Å²": {"r²SCAN": 1.68, "LDA": 1.66, "PBE0": 1.68, "ωB97M-V": 1.68, "Hartree–Fock": 1.7, "MP2": 1.68, "CCSD(T)": 1.68, "ZBL": 1.8, "Kr–C": 1.79, "Molière": 2.12}, "formulas'_errors_in_%_of_r²SCAN's_area": {"ZBL": 7.2, "Kr–C": 6.3, "Molière": 25.8}, "nuclear_stopping": {"He on Cd": {"energy_in_the_laboratory_eV": 104, "eV_Å²": {"r²SCAN": 11.6, "ZBL": 12.4}}, "Cd on He": {"energy_in_the_laboratory_eV": 2909, "eV_Å²": {"r²SCAN": 325.0, "ZBL": 348.0}}}}, {"energy_eV": 300, "area_Å²": {"r²SCAN": 0.831, "LDA": 0.828, "PBE0": 0.831, "ωB97M-V": 0.831, "Hartree–Fock": 0.831, "MP2": 0.83, "CCSD(T)": 0.83, "ZBL": 0.882, "Kr–C": 0.878, "Molière": 0.993}, "formulas'_errors_in_%_of_r²SCAN's_area": {"ZBL": 6.1, "Kr–C": 5.6, "Molière": 19.4}, "nuclear_stopping": {"He on Cd": {"energy_in_the_laboratory_eV": 311, "eV_Å²": {"r²SCAN": 17.1, "ZBL": 18.2}}, "Cd on He": {"energy_in_the_laboratory_eV": 8726, "eV_Å²": {"r²SCAN": 482.0, "ZBL": 511.0}}}}, {"energy_eV": 1000, "area_Å²": {"r²SCAN": 0.347, "LDA": 0.346, "PBE0": 0.347, "ωB97M-V": 0.347, "Hartree–Fock": 0.347, "MP2": 0.347, "CCSD(T)": 0.347, "ZBL": 0.354, "Kr–C": 0.35, "Molière": 0.361}, "formulas'_errors_in_%_of_r²SCAN's_area": {"ZBL": 2.1, "Kr–C": 0.9, "Molière": 4.2}, "nuclear_stopping": {"He on Cd": {"energy_in_the_laboratory_eV": 1036, "eV_Å²": {"r²SCAN": 23.9, "ZBL": 24.3}}, "Cd on He": {"energy_in_the_laboratory_eV": 29085, "eV_Å²": {"r²SCAN": 670.0, "ZBL": 684.0}}}}, {"energy_eV": 3000, "area_Å²": {"r²SCAN": 0.127, "LDA": 0.127, "PBE0": 0.127, "ωB97M-V": 0.127, "Hartree–Fock": 0.127, "MP2": 0.127, "CCSD(T)": 0.127, "ZBL": 0.132, "Kr–C": 0.128, "Molière": 0.125}, "formulas'_errors_in_%_of_r²SCAN's_area": {"ZBL": 3.8, "Kr–C": 1.2, "Molière": -1.4}, "nuclear_stopping": {"He on Cd": {"energy_in_the_laboratory_eV": 3107, "eV_Å²": {"r²SCAN": 26.2, "ZBL": 27.2}}, "Cd on He": {"energy_in_the_laboratory_eV": 87256, "eV_Å²": {"r²SCAN": 735.0, "ZBL": 763.0}}}}]}, "electronic_states": {"about": "In r²SCAN. The screening is the energy as a share of the bare nuclei's repulsion. The spin is the excess of electrons with one spin over those with the other, or 2S. Where S² is well over S(S + 1), the determinant mixes several spin states, and its spin needn't be the true ground state's. Other methods' spins are given where their lowest configuration's differs. A dipole is positive if the second atom's end is. The next configuration's energy is over the lowest's, and is given only where one that was run lies within 1 eV. It has to differ in its numbers of σ, π, δ or φ electrons, or of doubly filled orbitals.", "values": [{"distance_Å": 0.07, "screening": 0.567, "electrons": "21 σ, 21 π, 8 δ", "spin": 2, "S²": 2.01, "highest_filled_level_eV": -4.28, "dipole_D": -0.09, "next_configuration_eV": 0.26, "starts_tried": 10}, {"distance_Å": 0.1, "screening": 0.47, "electrons": "21 σ, 21 π, 8 δ", "spin": 2, "S²": 2.0, "highest_filled_level_eV": -4.22, "dipole_D": -0.05, "next_configuration_eV": 0.37, "starts_tried": 11}, {"distance_Å": 0.125, "screening": 0.405, "electrons": "21 σ, 21 π, 8 δ", "spin": 2, "S²": 2.0, "highest_filled_level_eV": -4.19, "dipole_D": -0.05, "next_configuration_eV": 0.44, "starts_tried": 11}, {"distance_Å": 0.15, "screening": 0.353, "electrons": "21 σ, 21 π, 8 δ", "spin": 2, "S²": 2.0, "highest_filled_level_eV": -4.18, "dipole_D": -0.06, "next_configuration_eV": 0.46, "starts_tried": 11}, {"distance_Å": 0.2, "screening": 0.279, "electrons": "21 σ, 21 π, 8 δ", "spin": 2, "S²": 2.0, "highest_filled_level_eV": -4.16, "dipole_D": -0.05, "next_configuration_eV": 0.51, "starts_tried": 11}, {"distance_Å": 0.25, "screening": 0.227, "electrons": "21 σ, 21 π, 8 δ", "spin": 2, "S²": 2.0, "highest_filled_level_eV": -4.05, "dipole_D": 0.0, "next_configuration_eV": 0.41, "starts_tried": 11}, {"distance_Å": 0.3, "screening": 0.184, "electrons": "21 σ, 21 π, 8 δ", "spin": 2, "S²": 2.0, "highest_filled_level_eV": -3.93, "dipole_D": 0.04, "spin_in_other_methods": {"LDA": 0, "ωB97M-V": 0, "MP2": 0, "CCSD(T)": 0}, "next_configuration_eV": 0.11, "starts_tried": 11}, {"distance_Å": 0.35, "screening": 0.148, "electrons": "22 σ, 20 π, 8 δ", "spin": 0, "S²": 0.0, "highest_filled_level_eV": -3.85, "dipole_D": -1.23, "spin_in_other_methods": {"Hartree–Fock": 2}, "next_configuration_eV": 0.04, "starts_tried": 10}, {"distance_Å": 0.4, "screening": 0.119, "electrons": "22 σ, 20 π, 8 δ", "spin": 0, "S²": 0.0, "highest_filled_level_eV": -3.87, "dipole_D": -1.28, "spin_in_other_methods": {"Hartree–Fock": 2}, "next_configuration_eV": 0.07, "starts_tried": 10}, {"distance_Å": 0.45, "screening": 0.0968, "electrons": "22 σ, 20 π, 8 δ", "spin": 0, "S²": 0.0, "highest_filled_level_eV": -3.88, "dipole_D": -1.36, "spin_in_other_methods": {"Hartree–Fock": 2}, "next_configuration_eV": 0.06, "starts_tried": 10}, {"distance_Å": 0.5, "screening": 0.0793, "electrons": "22 σ, 20 π, 8 δ", "spin": 0, "S²": 0.0, "highest_filled_level_eV": -3.87, "dipole_D": -1.49, "spin_in_other_methods": {"Hartree–Fock": 2}, "next_configuration_eV": 0.04, "starts_tried": 10}, {"distance_Å": 0.6, "screening": 0.0552, "electrons": "22 σ, 20 π, 8 δ", "spin": 0, "S²": 0.0, "highest_filled_level_eV": -3.84, "dipole_D": -2.0, "spin_in_other_methods": {"Hartree–Fock": 2}, "next_configuration_eV": 0.06, "starts_tried": 10}, {"distance_Å": 0.7, "screening": 0.0399, "electrons": "22 σ, 20 π, 8 δ", "spin": 0, "S²": 0.0, "highest_filled_level_eV": -3.79, "dipole_D": -2.84, "spin_in_other_methods": {"Hartree–Fock": 2}, "next_configuration_eV": 0.19, "starts_tried": 9}, {"distance_Å": 0.8, "screening": 0.0294, "electrons": "22 σ, 20 π, 8 δ", "spin": 0, "S²": 0.0, "highest_filled_level_eV": -3.73, "dipole_D": -3.8, "spin_in_other_methods": {"Hartree–Fock": 2}, "next_configuration_eV": 0.41, "starts_tried": 7}, {"distance_Å": 0.9, "screening": 0.0216, "electrons": "22 σ, 20 π, 8 δ", "spin": 0, "S²": 0.0, "highest_filled_level_eV": -3.74, "dipole_D": -4.46, "next_configuration_eV": 0.7, "starts_tried": 7}, {"distance_Å": 1.0, "screening": 0.0159, "electrons": "22 σ, 20 π, 8 δ", "spin": 0, "S²": 0.0, "highest_filled_level_eV": -3.86, "dipole_D": -4.64, "starts_tried": 7}, {"distance_Å": 1.1, "screening": 0.0116, "electrons": "22 σ, 20 π, 8 δ", "spin": 0, "S²": 0.0, "highest_filled_level_eV": -4.03, "dipole_D": -4.51, "starts_tried": 7}, {"distance_Å": 1.2, "screening": 0.00862, "electrons": "22 σ, 20 π, 8 δ", "spin": 0, "S²": 0.0, "highest_filled_level_eV": -4.21, "dipole_D": -4.25, "starts_tried": 7}, {"distance_Å": 1.3, "screening": 0.00646, "electrons": "22 σ, 20 π, 8 δ", "spin": 0, "S²": 0.0, "highest_filled_level_eV": -4.38, "dipole_D": -3.94, "starts_tried": 7}, {"distance_Å": 1.4, "screening": 0.00491, "electrons": "22 σ, 20 π, 8 δ", "spin": 0, "S²": 0.0, "highest_filled_level_eV": -4.54, "dipole_D": -3.62, "starts_tried": 7}, {"distance_Å": 1.5, "screening": 0.00379, "electrons": "22 σ, 20 π, 8 δ", "spin": 0, "S²": 0.0, "highest_filled_level_eV": -4.69, "dipole_D": -3.28, "starts_tried": 7}, {"distance_Å": 1.6, "screening": 0.00296, "electrons": "22 σ, 20 π, 8 δ", "spin": 0, "S²": 0.0, "highest_filled_level_eV": -4.83, "dipole_D": -2.94, "starts_tried": 7}, {"distance_Å": 1.8, "screening": 0.00187, "electrons": "22 σ, 20 π, 8 δ", "spin": 0, "S²": 0.0, "highest_filled_level_eV": -5.08, "dipole_D": -2.3, "starts_tried": 6}, {"distance_Å": 2.0, "screening": 0.0012, "electrons": "22 σ, 20 π, 8 δ", "spin": 0, "S²": 0.0, "highest_filled_level_eV": -5.29, "dipole_D": -1.72, "starts_tried": 5}, {"distance_Å": 2.2, "screening": 0.000784, "electrons": "22 σ, 20 π, 8 δ", "spin": 0, "S²": 0.0, "highest_filled_level_eV": -5.45, "dipole_D": -1.26, "starts_tried": 5}, {"distance_Å": 2.4, "screening": 0.000509, "electrons": "22 σ, 20 π, 8 δ", "spin": 0, "S²": 0.0, "highest_filled_level_eV": -5.57, "dipole_D": -0.9, "starts_tried": 5}, {"distance_Å": 2.6, "screening": 0.00033, "electrons": "22 σ, 20 π, 8 δ", "spin": 0, "S²": 0.0, "highest_filled_level_eV": -5.65, "dipole_D": -0.63, "starts_tried": 5}, {"distance_Å": 2.8, "screening": 0.000212, "electrons": "22 σ, 20 π, 8 δ", "spin": 0, "S²": 0.0, "highest_filled_level_eV": -5.71, "dipole_D": -0.44, "starts_tried": 5}, {"distance_Å": 3.0, "screening": 0.000136, "electrons": "22 σ, 20 π, 8 δ", "spin": 0, "S²": 0.0, "highest_filled_level_eV": -5.76, "dipole_D": -0.3, "starts_tried": 5}, {"distance_Å": 3.25, "screening": 7.84e-05, "electrons": "22 σ, 20 π, 8 δ", "spin": 0, "S²": 0.0, "highest_filled_level_eV": -5.79, "dipole_D": -0.18, "starts_tried": 5}]}, "convergence_with_the_basis": [{"distance_Å": 0.15, "r²SCAN_eV": {"double_zeta": 3258.9, "triple_zeta": 3254.9, "quadruple_zeta": 3254.0}, "triple_over_quadruple_in_%": 0.0}, {"distance_Å": 0.45, "r²SCAN_eV": {"double_zeta": 299.3, "triple_zeta": 297.4, "quadruple_zeta": 296.5}, "triple_over_quadruple_in_%": 0.3}, {"distance_Å": 0.9, "r²SCAN_eV": {"double_zeta": 33.66, "triple_zeta": 33.2, "quadruple_zeta": 33.15}, "triple_over_quadruple_in_%": 0.1}, {"distance_Å": 1.6, "r²SCAN_eV": {"double_zeta": 2.589, "triple_zeta": 2.558, "quadruple_zeta": 2.559}, "triple_over_quadruple_in_%": 0.0}], "against_VASP": {"about": "How close VASP's PAW files can come. These are other runs than those above: r²SCAN without spin and with Fermi smearing of 0.3 eV, for the pair and its atoms, so that both codes treat spin and occupations alike. The values are free energies. VASP had its PBE-made files, a cubic box of 11 Å and the stated cutoff. Its error is against PySCF with all electrons, and includes those of its frozen cores, its overlapping spheres, its cutoff and its box, and that of PySCF's basis. The box's reached 3.5% in tests with Cs, at 3 eV. VASP's error is given as a percentage only where the all-electron repulsion is over 3 eV. A null is a run that didn't converge or finish, as VASP's may not where its spheres overlap far.", "values": [{"distance_Å": 0.5, "all_electrons_eV": 219.1, "VASP_eV": {"He and Cd at 400 eV": 220.3, "He_GW and Cd_sv_GW at 900 eV": 275.2}, "error_in_%": {"He and Cd at 400 eV": 0.5, "He_GW and Cd_sv_GW at 900 eV": 25.6}}, {"distance_Å": 0.6, "all_electrons_eV": 126.9, "VASP_eV": {"He and Cd at 400 eV": 137.8, "He_GW and Cd_sv_GW at 900 eV": 156.4}, "error_in_%": {"He and Cd at 400 eV": 8.6, "He_GW and Cd_sv_GW at 900 eV": 23.2}}, {"distance_Å": 0.7, "all_electrons_eV": 78.64, "VASP_eV": {"He and Cd at 400 eV": 87.07, "He_GW and Cd_sv_GW at 900 eV": 92.31}, "error_in_%": {"He and Cd at 400 eV": 10.7, "He_GW and Cd_sv_GW at 900 eV": 17.4}}, {"distance_Å": 0.8, "all_electrons_eV": 50.6, "VASP_eV": {"He and Cd at 400 eV": 55.31, "He_GW and Cd_sv_GW at 900 eV": 56.17}, "error_in_%": {"He and Cd at 400 eV": 9.3, "He_GW and Cd_sv_GW at 900 eV": 11.0}}, {"distance_Å": 0.9, "all_electrons_eV": 33.11, "VASP_eV": {"He and Cd at 400 eV": 35.47, "He_GW and Cd_sv_GW at 900 eV": 35.05}, "error_in_%": {"He and Cd at 400 eV": 7.1, "He_GW and Cd_sv_GW at 900 eV": 5.9}}, {"distance_Å": 1.0, "all_electrons_eV": 21.86, "VASP_eV": {"He and Cd at 400 eV": 23.11, "He_GW and Cd_sv_GW at 900 eV": 22.44}, "error_in_%": {"He and Cd at 400 eV": 5.7, "He_GW and Cd_sv_GW at 900 eV": 2.6}}, {"distance_Å": 1.1, "all_electrons_eV": 14.6, "VASP_eV": {"He and Cd at 400 eV": 15.36, "He_GW and Cd_sv_GW at 900 eV": 14.76}, "error_in_%": {"He and Cd at 400 eV": 5.2, "He_GW and Cd_sv_GW at 900 eV": 1.1}}, {"distance_Å": 1.2, "all_electrons_eV": 9.907, "VASP_eV": {"He and Cd at 400 eV": 10.4, "He_GW and Cd_sv_GW at 900 eV": 9.968}, "error_in_%": {"He and Cd at 400 eV": 5.0, "He_GW and Cd_sv_GW at 900 eV": 0.6}}, {"distance_Å": 1.3, "all_electrons_eV": 6.852, "VASP_eV": {"He and Cd at 400 eV": 7.169, "He_GW and Cd_sv_GW at 900 eV": 6.888}, "error_in_%": {"He and Cd at 400 eV": 4.6, "He_GW and Cd_sv_GW at 900 eV": 0.5}}, {"distance_Å": 1.4, "all_electrons_eV": 4.838, "VASP_eV": {"He and Cd at 400 eV": 5.036, "He_GW and Cd_sv_GW at 900 eV": 4.86}, "error_in_%": {"He and Cd at 400 eV": 4.1, "He_GW and Cd_sv_GW at 900 eV": 0.4}}, {"distance_Å": 1.5, "all_electrons_eV": 3.485, "VASP_eV": {"He and Cd at 400 eV": 3.606, "He_GW and Cd_sv_GW at 900 eV": 3.496}, "error_in_%": {"He and Cd at 400 eV": 3.5, "He_GW and Cd_sv_GW at 900 eV": 0.3}}, {"distance_Å": 1.6, "all_electrons_eV": 2.555, "VASP_eV": {"He and Cd at 400 eV": 2.628, "He_GW and Cd_sv_GW at 900 eV": 2.56}}]}, "run_times": ["a free atom's levels in PySCF, in r²SCAN and then Hartree–Fock, to choose its frozen core, 2 runs (1 atoms): 2 to 3 s each on 16 vCPUs (AMD EPYC).", "all-electron runs of a free atom in PySCF: a search of its configurations in r²SCAN, and then LDA, PBE0, ωB97M-V, Hartree–Fock, MP2 and CCSD(T), 2 runs (1 atoms): 6 to 64 s each on 16 vCPUs (AMD EPYC).", "all-electron runs of the pair at each distance in PySCF: a search of its configurations in r²SCAN, and then LDA, PBE0, ωB97M-V, Hartree–Fock, MP2 and CCSD(T) (2 atoms): 946 s on 32 vCPUs (AMD EPYC).", "a search of the pair's configurations, in all-electron Hartree–Fock in PySCF (2 atoms): 121 s on 16 vCPUs (AMD EPYC).", "all-electron r²SCAN single points without spin in PySCF, of the pair and its atoms (2 atoms): 30 s on 16 vCPUs (AMD EPYC)."]}